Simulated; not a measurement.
{"property": "core-level binding energies and their shifts (XPS)", "surface": "hydroxylated monoclinic HfO₂(-111), with 2.3 terminal OH and 2.3 bridging OH per nm²", "species": "GaEt3 (triethylgallium), adsorbed whole. Its Ga is bonded to 1 O of the surface; 1 of its C is bonded to 1 Hf of the surface.", "structure_from": "r²SCAN+rVV10 in our DFT code relaxed it, after a search with a learned potential. It's the lowest structure found in which the adsorbate stays whole, and its reactions, which may lead lower, weren't searched for. In that functional it lies at -1.61 eV from the clean slab and the free adsorbate.", "series": ["Core levels after adsorption of compounds of Ga on hydroxylated monoclinic HfO₂(-111), with 2.3 terminal OH and 2.3 bridging OH per nm², changing the ligands", "Core levels after adsorption of GaEt3 on hydroxylated crystalline oxides, changing the oxide", "Core levels after adsorption of GaEt3 on hydroxylated HfO₂, changing its form and face", "Core levels after adsorption of GaEt3 on the metals, nitrides and oxides that meet in selective deposition, changing the surface", "Core levels after adsorption of GaEt3 on monoclinic HfO₂(-111), changing how the surface is ended"], "slab": "The slab was cut from the bulk crystal, with 3 trilayers, of which the lowest is held. Water was split on it, at places that were sought with the learned potential PET-MAD and ranked in r²SCAN+rVV10. Its back has the same ending, which is held too. Here its cell has 27 H, 78 O, 36 Hf, Ga and 6 C in all, on 1.31 nm², which makes 0.76 of the added species per nm². A terminal OH can lean over to bridge two Hf at almost no change of energy, so an adsorbate can move it. On the like face of ZrO₂ every OH is bridging.", "definition": "A binding energy is the energy that takes one electron out of that atom's core shell, with the other electrons relaxed and the nuclei held, as in the main line of an X-ray photoelectron spectrum (XPS). It counts from the clean face's vacuum level, with the substrate's own lines held where they are on the clean face, as spectra are aligned in practice. A measured spectrum counts from the sample's Fermi level, and so lies several eV lower, so it's the distances between the lines here, the substrate's included, that compare with one. A shift is this line less the other, so that a positive one is a higher binding energy. Its initial-state part is the change in the depth of the shell's Kohn–Sham level without a hole, and its final-state part is the rest, which is negative where the hole is better screened. Satellites, multiplets and vibrations are left out.", "method": "Plane-wave PAW DFT in VASP 6.6.1, in r²SCAN, HSE06 and PBEsol, all on that one structure, with a cutoff of 450 eV, real-space projectors, Gaussian smearing of 0.05 eV, the Γ point, and the Coulomb kernel cut off across the vacuum. The PAW files are H, O, Hf_sv_GW, Ga_d and C. Each energy is the difference of two self-consistent total energies, with and without the hole (ΔSCF). The hole is spherical and has no spin, and the rest of the core is frozen. The runs have no spin. The electron leaves the slab. Our own classical correction turns the thin slab, with a hole in every cell, into a thick solid with one hole. It treats the hole as a charge in a layered dielectric (after Komsa and Pasquarello, Phys. Rev. Lett. 110, 095505, 2013), whose permittivity is the slab's own answer to a field in r²SCAN. With a hole the bands' fillings are held, with few or no empty bands, so VASP's warnings of too few bands and of their order are expected. The energy is minimised until a step gains under 3 meV, or for at most 16 steps (twice, if those still gain over 30), in PBEsol from the ground state's orbitals, and then in each other functional from the last one's. That aims at the state which grows out of the ground state, though where the hole pulls an empty level down, electrons can drift into it. Charges are Bader's, from critic2, and count the hole's own. They're only a rough guide to a shift, since a hole makes its atom's basin swell, and the border between two atoms of one element moves easily. So a species' gain of Bader electrons overstates what the hole draws from the slab, most of all where its atom is bonded to the surface. A bond here is a distance within about 0.4 Å of the sum of two covalent radii.", "scale": "The calculation gives only differences, so each functional is made to match one measured line of each element, which no shift depends on: Ga 2p3/2 at 1116.4 eV from the Fermi level in gallium (as given by the X-Ray Data Booklet), with HSE06 made to match r²SCAN on GaMe3 gas instead; C 1s at 290.84 eV in CH4 gas (as given by Wang and Chong, 2025); Hf 4f7/2 at 14.2 eV from the Fermi level in hafnium (as given by the X-Ray Data Booklet), with HSE06 made to match r²SCAN on HfCl4 gas instead; O 1s at 539.9 eV in H2O gas (as given by Ozaki et al., 2016). ", "known_errors": "Our lab check was on OH, water and small molecules on oxides, half of them on TiO₂. r²SCAN missed 14 measured shifts between two lines of one element in one sample by 0.30 eV on average, or 11% of their mean size (HSE06 by 0.31 eV and PBEsol by 0.29 eV), and by 1.1 at most, and had the right sign in 14 of the 14 of 0.2 eV or more. It missed 4 distances between lines of unlike elements by 0.34 eV on average, or 0.16% (HSE06 by 0.26 eV and PBEsol by 0.53 eV), and by 0.5 at most. That met our own marks. It had no case like this one, with such a species on this sort of substrate, so these values' errors may be larger. A transition metal's own line in a compound is less sure: r²SCAN missed 6 measured shifts of Ti, Cr, Fe and Co between gases by 0.45 eV on average, or 18% (HSE06 by 0.30 eV). The scale of Ga and Hf is set in a metallic crystal, and carries over to other materials less well. On such scales r²SCAN's binding energies of gases were off from measurements by -0.1 to +0.1 eV for Sn, -1.2 to -0.3 eV for Ti, -1.1 to -0.3 eV for Cr, +0.3 to +0.4 eV for Fe and +0.2 to +0.9 eV for Co (at most 0.3%), and no other element was tested. A distance between such a line and another element's has that error too, and shifts between like compounds should be surer. On the molecules by which we chose the PAW files, r²SCAN's shifts differed on average from those of all-electron PySCF, whose whole core relaxes, by 0.04 eV for Ga (2%; 4 molecules; 0.29 eV in the final-state part alone), 0.05 eV for C (1%; 10 molecules; 0.03 eV in the final-state part alone), 0.04 eV for Hf (2%; 3 molecules; 0.25 eV in the final-state part alone) and 0.03 eV for O (2%; 8 molecules; 0.05 eV in the final-state part alone). In tests on a few insulators and semiconductors, a line moved by 0.03 eV on average and 0.16 at most with the holes twice as far apart, at the same coverage (21 holes, in PBEsol); by 0.03 eV on average and 0.10 at most with a thicker slab (9 holes, in PBEsol); by 0.01 eV on average and 0.08 at most with a finer k-mesh (15 holes, in PBEsol); by 0.03 eV on average and 0.13 at most with a cutoff of 600 eV and exact projectors (9 holes, in r²SCAN). Between our thin slabs of one compound, the distance of the substrate's own lines from each other varies by up to about 0.4 eV (0.7 in SrTiO₃). No shift of a surface species from a free molecule was checked against measurements, and such a one also has the error of the face's vacuum level. The lines are for this coverage, and include the field of the species in the other cells. In three PBEsol tests outside metals, a quarter of the coverage moved a line by 0.14 to 0.37 eV, or 14 to 27% of the species' change to the vacuum level. A line also depends on its structure: bonds 0.02 Å shorter moved one molecule's Hf 4f by 0.22 eV.", "substrate": {"about": "Its own lines are of a hole on one atom near the clean slab's middle, which is only 5 Å under its outermost atoms, moved by their initial-state shifts to the mean of that element's atoms there.", "binding_energy_eV": {"Hf 4f7/2": {"r²SCAN": 21.33, "HSE06": 21.31, "PBEsol": 20.97}, "O 1s": {"r²SCAN": 535.2, "HSE06": 535.2, "PBEsol": 535.35}}, "standard_deviation_of_those_atoms'_levels_in_r²SCAN_eV": {"Hf": 0.05, "O": 0.21}, "electronic_permittivity_in_the_slab's_middle_in_r²SCAN": 4.5, "change_of_the_vacuum_level_from_the_clean_face's_in_r²SCAN_eV": 0.13}, "lines": [{"line": "Ga 2p3/2", "atom": "Ga1", "which_is": "Ga in GaEt3, bonded to 3 C, and to O of the surface", "atoms_like_it_with_itself": 1, "bond_lengths_ang": {"C": [1.99, 1.99, 2.01], "surface O": [2.08]}, "height_over_the_clean_face's_outermost_heavy_atom_ang": 1.8, "binding_energy_eV": {"r²SCAN": 1120.97, "HSE06": 1120.97, "PBEsol": 1120.84}, "shifts": [{"from": "free GaEt3's Ga bonded to 3 C", "eV": {"r²SCAN": -1.79, "HSE06": -1.79, "PBEsol": -1.82}, "initial-state_part_in_r²SCAN_eV": -0.73, "final-state_part_in_r²SCAN_eV": -1.06}], "in_r²SCAN": {"bader_charge_without_and_with_the_hole_e": [1.32, 1.58], "species'_gain_of_bader_electrons_with_the_hole": 0.16, "correction_for_the_hole's_images_already_included_eV": 2.83}}, {"line": "C 1s", "atom": "C2", "which_is": "C in GaEt3, bonded to 2 H, C and Ga, and to Hf of the surface", "atoms_like_it_with_itself": 1, "bond_lengths_ang": {"H": [1.1, 1.1], "C": [1.53], "Ga": [2.01], "surface Hf": [2.9]}, "height_over_the_clean_face's_outermost_heavy_atom_ang": 1.0, "binding_energy_eV": {"r²SCAN": 288.29, "HSE06": 288.32, "PBEsol": 288.37}, "shifts": [{"from": "free GaEt3's C bonded to 2 H, C and Ga", "eV": {"r²SCAN": -1.2, "HSE06": -1.19, "PBEsol": -1.24}, "initial-state_part_in_r²SCAN_eV": 0.06, "final-state_part_in_r²SCAN_eV": -1.26}], "in_r²SCAN": {"bader_charge_without_and_with_the_hole_e": [-0.4, -1.21], "species'_gain_of_bader_electrons_with_the_hole": 0.14, "correction_for_the_hole's_images_already_included_eV": 2.72}}, {"line": "C 1s", "atom": "C3", "which_is": "C in GaEt3, bonded to 2 H, C and Ga", "atoms_like_it_with_itself": 2, "bond_lengths_ang": {"H": [1.1, 1.1], "C": [1.53], "Ga": [1.99]}, "height_over_the_clean_face's_outermost_heavy_atom_ang": 2.7, "binding_energy_eV": {"r²SCAN": 288.28, "HSE06": 288.31, "PBEsol": 288.38}, "shifts": [{"from": "free GaEt3's C bonded to 2 H, C and Ga", "eV": {"r²SCAN": -1.2, "HSE06": -1.21, "PBEsol": -1.23}, "initial-state_part_in_r²SCAN_eV": -0.31, "final-state_part_in_r²SCAN_eV": -0.89}], "in_r²SCAN": {"bader_charge_without_and_with_the_hole_e": [-0.32, -1.14], "species'_gain_of_bader_electrons_with_the_hole": 0.11, "range_of_the_like_atoms'_initial-state_shifts_from_this_one_eV": [0.0, 0.06], "correction_for_the_hole's_images_already_included_eV": 2.95}}, {"line": "C 1s", "atom": "C4", "which_is": "C in GaEt3, bonded to 3 H and C", "atoms_like_it_with_itself": 3, "bond_lengths_ang": {"H": [1.09, 1.09, 1.1], "C": [1.53]}, "height_over_the_clean_face's_outermost_heavy_atom_ang": 1.9, "binding_energy_eV": {"r²SCAN": 289.44, "HSE06": 289.45, "PBEsol": 289.42}, "shifts": [{"from": "free GaEt3's C bonded to 3 H and C", "eV": {"r²SCAN": -0.88, "HSE06": -0.88, "PBEsol": -0.92}, "initial-state_part_in_r²SCAN_eV": 0.24, "final-state_part_in_r²SCAN_eV": -1.12}], "in_r²SCAN": {"bader_charge_without_and_with_the_hole_e": [0.02, -1.07], "species'_gain_of_bader_electrons_with_the_hole": 0.11, "range_of_the_like_atoms'_initial-state_shifts_from_this_one_eV": [-0.09, 0.17], "correction_for_the_hole's_images_already_included_eV": 2.84}}, {"line": "Hf 4f7/2", "atom": "Hf5", "which_is": "surface Hf bonded to 6 O, and to C of the species", "atoms_like_it_with_itself": 1, "bond_lengths_ang": {"O": [2.01, 2.12, 2.12, 2.14, 2.15, 2.24], "species C": [2.9]}, "height_over_the_clean_face's_outermost_heavy_atom_ang": -1.9, "binding_energy_eV": {"r²SCAN": 21.47, "HSE06": 21.48, "PBEsol": 21.1}, "shifts": [{"from": "the substrate's own line", "eV": {"r²SCAN": 0.14, "HSE06": 0.17, "PBEsol": 0.12}, "initial-state_part_in_r²SCAN_eV": 0.14, "final-state_part_in_r²SCAN_eV": 0.0}], "in_r²SCAN": {"bader_charge_without_and_with_the_hole_e": [2.63, 2.75], "correction_for_the_hole's_images_already_included_eV": 2.4}}, {"line": "O 1s", "atom": "O6", "which_is": "surface O bonded to H and Hf, and to Ga of the species", "atoms_like_it_with_itself": 1, "bond_lengths_ang": {"H": [0.97], "Hf": [2.13], "species Ga": [2.08]}, "hydrogen_bonds": ["accepted from O, 1.95 Å from the H"], "height_over_the_clean_face's_outermost_heavy_atom_ang": 0.1, "binding_energy_eV": {"r²SCAN": 536.48, "HSE06": 536.44, "PBEsol": 536.49}, "shifts": [{"from": "the substrate's own line", "eV": {"r²SCAN": 1.28, "HSE06": 1.25, "PBEsol": 1.14}, "initial-state_part_in_r²SCAN_eV": 0.42, "final-state_part_in_r²SCAN_eV": 0.86}], "in_r²SCAN": {"bader_charge_without_and_with_the_hole_e": [-1.31, -0.94], "correction_for_the_hole's_images_already_included_eV": 2.59}}], "agreement_of_the_functionals": {"shifts_whose_sign_they_agree_on": 6, "shifts_whose_sign_they_disagree_on": 0, "their_mean_span": "0.05 eV, or 5% of the shifts' mean size"}, "clean_face's_top_atoms'_binding_energies_in_r²SCAN_eV": ["O bonded to H and Hf, 0.0 Å deep: 535.96", "Hf bonded to 7 O, 1.9 Å deep: 21.28", "Hf bonded to 7 O, 2.2 Å deep: 21.59", "O bonded to H and 2 Hf, 0.6 Å deep: 536.22", "O bonded to 3 Hf, 1.3 Å deep: 534.75", "O bonded to 3 Hf, 1.2 Å deep: 535.15", "Hf bonded to 6 O, 1.9 Å deep: 21.52", "O bonded to 4 Hf, 2.8 Å deep: 535.51", "O bonded to 3 Hf, 2.0 Å deep: 534.75", "O bonded to 3 Hf, 1.7 Å deep: 535.11", "O bonded to 3 Hf, 3.2 Å deep: 535.19"], "structure": {"about": "In Å, with z along the outward normal. The atoms with lines are numbered, and the rest of the species and the slab's nearest atoms follow.", "cell_ang": [[11.87, 0.0, 0.0], [-4.945, 11.033, 0.0], [0.0, 0.0, 25.0]], "atoms": ["Ga1 0.00 0.00 0.00", "C2 -1.28 1.34 -0.78", "C3 1.56 0.86 0.90", "C4 -1.72 2.43 0.18", "Hf5 -1.90 1.21 -3.62", "O6 1.04 -0.60 -1.70", "C 2.34 1.79 -0.03", "H 3.13 2.35 0.49", "H 2.85 1.22 -0.83", "H 1.70 2.52 -0.53", "H 1.18 1.43 1.75", "H 2.22 0.10 1.33", "C -2.21 -1.97 0.08", "C -0.80 -1.72 0.60", "H -2.30 -1.75 -1.00", "H -2.56 -2.99 0.23", "H -2.94 -1.29 0.53", "H -0.83 -1.74 1.70", "H -0.14 -2.54 0.31", "H -2.40 2.05 0.95", "H -0.85 2.86 0.70", "H -2.21 3.27 -0.32", "H -0.71 1.81 -1.59", "H -2.16 0.80 -1.17", "H 1.94 -0.70 -1.38", "H -3.91 2.93 -1.20", "H 0.18 -2.34 -1.95", "O -1.84 0.95 -5.61", "O 0.14 1.77 -3.60", "O -3.15 -0.38 -2.96", "Hf 1.21 -0.07 -3.75", "O -0.77 -0.61 -3.62", "O -2.32 3.26 -3.13", "O -3.96 1.64 -4.40", "Hf -2.05 -2.23 -3.43", "O 3.26 -0.46 -3.09", "O -0.33 -3.03 -2.41", "H -4.55 -4.38 -1.21", "O 0.30 4.36 -2.40", "O -4.67 2.98 -1.78", "O 3.15 3.34 -2.94", "Hf 4.23 1.46 -3.44", "H 0.82 5.10 -1.99", "O 1.64 -2.03 -4.42", "O -2.97 -4.13 -3.09", "Hf -3.62 1.77 -6.49", "Hf -4.92 -0.34 -3.99", "Hf -4.40 3.59 -3.70"]}, "run_times": ["the ground state of a slab in VASP, in PBEsol and then r²SCAN and then HSE06, with its answer to a field (148 atoms): 3,906 s on 16 vCPUs (Intel Xeon).", "a core hole of a slab in VASP, in PBEsol and then r²SCAN and then HSE06, 6 runs (148 atoms): 1,624 to 2,507 s each on 16 vCPUs (AMD EPYC, Intel Xeon)."]}